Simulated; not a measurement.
{"formula": "Mg2Ag7Sn2Sb", "space_group": "Cmmm", "property": "orbital make-up of the electronic states", "method": {"name": "r²SCAN, with Löwdin's projections of the states", "program": "our DFT code", "known_error": "In our tests on 61 crystals, our DFT code and VASP agreed within 0.05 eV on a centre and 1 point on a share nine times in ten, but another choice of orbitals often changes a share by 10 to 60% of itself, and typically moves a centre by 0.1 eV, or by 0.3 for an early metal's d and 0.7 for a metal's p."}, "notes": ["Our DFT code projects the states on free atoms' orbitals, made orthogonal by Löwdin's method, and our own script averages over energy, so counts and shares are approximate.", "A shell's centre is the mean energy of the middle 80% of its filled states, over all its element's atoms, and its marks are the means around their 10% and 90% points. Its count includes its share of the bonds, so a formally empty shell has one too.", "Energies are from the Fermi level, and states are counted down to −12 eV, or −17 for Sn 5s, Sn 5p, Sb 5s and Sb 5p. A shell may have gaps between its marks, so its centre is a mean and needn't be a level. Weight in a distant band can pull a mark far out, and the centre too.", "Densities of states are of both spins, and are converged to about 5%, except beside narrow peaks and in dips. Those at the Fermi level are averaged over about 0.1 eV, so beside a steep edge they take in its tail.", "The rest of the states lies in shells that aren't named, such as most elements' outer s, or in no orbital, as between the atoms. Most metals' empty p shells aren't projected on, so their neighbours' counts and shares take in part of that weight.", "These states are calculated without spin–orbit coupling, which would split Sb 5p and Sn 5p.", "The remaining notes are on the crystal's structure and ground state.", "r²SCAN puts grey tin, the reference for Sn, about 0.1 eV per atom too far below white tin, the metal (against the real difference in Mehl et al., arXiv:2010.07168). So a metal's formation energy can be about 0.1 eV too high for each Sn atom, as our fit to measured intermetallics also finds, with a wide scatter. That changes its energy above the hull only where elemental Sn is a competing phase."], "values": {"filled_shells": {"Ag 4d": {"electrons_per_atom": 9.8, "centre_eV": -5.01, "lower_mark_eV": -6.0, "upper_mark_eV": -3.9}, "Sn 5s": {"electrons_per_atom": 1.7, "centre_eV": -7.45, "lower_mark_eV": -9.2, "upper_mark_eV": -2.3}, "Sn 5p": {"electrons_per_atom": 3.5, "centre_eV": -2.85, "lower_mark_eV": -5.9, "upper_mark_eV": -0.5}, "Sb 5s": {"electrons_per_atom": 1.8, "centre_eV": -9.46, "lower_mark_eV": -10.9, "upper_mark_eV": -2.9}, "Sb 5p": {"electrons_per_atom": 3.9, "centre_eV": -3.44, "lower_mark_eV": -6.4, "upper_mark_eV": -0.7}}, "states_at_the_fermi_level_per_eV_per_atom": 0.31, "mean_states_per_eV_per_atom_in_ranges_from_the_fermi_level": {"−1.5 to 0 eV": 0.34, "−0.3 to 0 eV": 0.32, "0 to 0.3 eV": 0.26, "0 to 1.5 eV": 0.26}, "shares_at_the_fermi_level_percent": {"Sn 5p": 42, "Sb 5p": 14, "Ag 4d": 9, "Sn 5s": 2, "Sb 5s": 1, "the rest": 32}, "states_at_the_fermi_level_per_eV_per_atom_of_its_element": {"Ag 4d": 0.048, "Sn 5s": 0.045, "Sn 5p": 0.79, "Sb 5s": 0.033, "Sb 5p": 0.53}}, "structure": {"cell": {"a": 5.919, "b": 6.248, "c": 13.116}, "sites": [["Mg", "4k", 0, 0, 0.3145], ["Ag", "2a", 0, 0, 0], ["Ag", "4h", 0.2442, 0, 0.5], ["Ag", "8m", 0.25, 0.25, 0.1624], ["Sn", "4l", 0, 0.5, 0.3148], ["Sb", "2b", 0.5, 0, 0]], "relaxed_in": "r²SCAN", "starting_structure": "a calculated one from the Alexandria database"}, "ground_state": {"method": "r²SCAN", "program": "our DFT code", "energy_above_hull_meV_per_atom": 137, "magnetic_order": "none"}, "notes_on_the_results": {"notes": ["Within 1.5 eV of the Fermi level the density of states, per eV and atom and averaged over about 0.1 eV, is highest (0.43) at the lower end of that range. Within 1.5 eV of the Fermi level it is lowest (0.20) at +1.15 eV."]}, "run_times": {"this_property": ["Our DFT code, r²SCAN single point with density of states (12 atoms, 192 k-points, 1,125-point k-mesh for the density of states): 37 s on 16 vCPUs (Intel Xeon)."]}}